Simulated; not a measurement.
{"formula": "Ca2ZnO3", "space_group": "Cmc2_1", "property": "point defect", "of": {"defect": "Li on Zn's site"}, "method": {"name": "HSE06 supercell at one k-point, with the atoms held where r²SCAN left them after a search in PBEsol, and corrected for its size", "program": "VASP 6.6.1, with our DFT code for the band gap and the permittivities, and pydefect 0.10.1 for the correction", "known_error": "Only two deep acceptors' levels were checked, which were 0.06 and 0.13 eV deeper than measured; it binds localised holes less deeply than our study in r²SCAN, by up to 2 eV in the widest gaps."}, "notes": ["Charges from +1 to −1 were calculated, in a supercell of 72 atoms whose images lie 9.7 Å apart. There, at one mean-value k-point, away from Γ, VASP relaxed nine defect structures with PBEsol, and then, with r²SCAN, the best at each charge that the defect held. A relaxation stops, often at its first step in the second functional, once it is predicted to gain under 4 meV more in the first or 8 meV in the second, and that gain is counted. One that runs out of steps may have up to 50 meV left. The size correction (after Kumagai and Oba) uses a static permittivity of 7.1 to 13.7 by axis.", "This Li has no valence electron left to give once the defect's charge is −1, so at +1 the further holes are on the host's atoms. Only the nearest neighbours are listed, so longer bonds may be left out.", "The remaining notes are on the crystal's structure and ground state.", "The gap in r²SCAN is typically 20 to 30% too narrow, by our tests."], "caution": "Some of these results are doubtful; see the notes after them.", "structure": {"cell": {"a": 11.246, "b": 6.483, "c": 4.83}, "sites": [["Ca", "8b", 0.1601, 0.1772, 0], ["Zn", "4a", 0, 0.3382, 0.4701], ["O", "4a", 0, 0.3683, 0.051], ["O", "8b", 0.1536, 0.1766, 0.5095]], "relaxed_in": "r²SCAN", "starting_structure": "a calculated one from the Alexandria database"}, "values": {"host_band_gap_eV": 4.07, "stable_charges": [1, -1], "transition_levels": [{"charges": "+1/-1", "above_valence_band_eV": 1.05, "below_conduction_band_eV": 3.02}]}, "ground_state": {"method": "r²SCAN", "program": "our DFT code", "energy_above_hull_meV_per_atom": 100, "magnetic_order": "none"}, "notes_on_the_results": {"notes": ["VASP then ran HSE06 on four of the defect's structures and on the perfect cell, with the atoms held. Those are the states that were stable in r²SCAN or might become so, and the hybrid hasn't tested any other charge. The valence-band top is the perfect cell's highest level, moved by r²SCAN's step from its k-point to the true top, and the gap of 4.1 eV is HSE06's by our DFT code.", "As the Fermi level rises through the gap, the defect's charge goes from +1 to −1. (+1/−1) lies 1.05 eV above the valence-band top and 3.02 eV below the conduction-band bottom. It takes more than one electron at once (negative U), and there the charge 0 lies 0.22 eV higher.", "Counting from the valence-band top, the study from r²SCAN's energies, in the same gap, has (+1/0) unsettled at 0.71 eV; (0/−1) at 1.24 eV. That study's energy at a charge of 0 isn't plain r²SCAN's, whose self-interaction tends to spread a carrier. The trapped hole's energy is taken from its orbital, as calculated in the same structure without that carrier.", "At a charge of −1, it has 4 O at 1.94 to 2.20 Å, where Zn had 4 O at 1.94 to 2.03 Å. At a charge of +1, it has 4 O at 1.88 to 2.14 Å, where Zn had 4 O at 1.94 to 2.03 Å, and lies 0.4 Å off the site, and 2 O atoms have moved 0.6 to 0.8 Å off their sites, and two O have formed a bond of 1.53 Å.", "At a charge of +1, HSE06 leaves a force of 0.9 eV/Å, net of any in the perfect cell, on an atom, so that state might gain up to some tenths of an eV by relaxing. With self-interaction taken out, the study in r²SCAN traps a hole 1.24 eV from the valence-band top, at a charge of 0. Methods can differ by half an eV or more on such a carrier, even on one structure.", "HSE06 often makes so wide a gap too narrow, by a few tenths of an eV or, in the widest, by over 2 eV, so levels may lie further from one edge or both than is given, and one just inside the true gap may be missed.", "Another form of this crystal is 2 meV per atom lower, so this one may be unstable to a distortion that this supercell can't hold."]}, "run_times": {"this_property": ["Our DFT code, r²SCAN single point (12 atoms, 48 k-points): 9 s on 4 vCPUs (AMD EPYC).", "Our DFT code, HSE06 single point with band energies (12 atoms, 48 k-points, bands at 1 k-point): 50 s on 16 vCPUs (AMD EPYC).", "Our DFT code, r²SCAN single point with band energies (12 atoms, 150 k-points, bands at 4 k-points): 14 s on 4 vCPUs (AMD EPYC).", "Our DFT code, r²SCAN DFPT Γ-point phonons, permittivity and Born charges with their ground state (12 atoms, 48 k-points, further k-points of its own for the field's response): 32 s on 16 vCPUs (AMD EPYC).", "pydefect, finite-size charge corrections, 19 runs: 2 to 4 s each on 4 vCPUs (AMD EPYC), summing to 53 s.", "Its runs, timed or not, include those on the perfect crystal, and the semilocal search for the defect's structures."]}}